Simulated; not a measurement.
{"formula": "ZrIr6Si4", "space_group": "P-6m2", "property": "optical response and colour of a metal", "method": {"name": "r²SCAN", "program": "dft", "known_error": "In our tests on 21 metals, its reflectance near 633 nm missed the measured one by 4 percentage points in the median, but by 19 to 28 in copper, TiN and AuAl₂, and in an earlier test by 38 in VN."}, "notes": ["The spectrum is that of independent particles, without local fields or spin–orbit coupling. The free electrons' damping isn't calculated, but taken as 0.1 eV. The transitions between bands are smeared by 0.1 eV, and their lifetimes, which would smooth peaks and dips, are left out.", "A reflectance is a flat surface's at normal incidence, and the colour is that of its mirror reflection in daylight. They and ε are means over polarisations. The film is free-standing and has that mean ε, and the sunlight is AM1.5G. The sphere is far smaller than the wavelength, and a value for a range is a mean over photon energy.", "The lowest plasmon is taken as the first energy at which ε₁ rises through zero with an ε₂ under 2, or under 5 if that zero is sharp. The strongest peak of energy loss can lie far higher. Over 8 eV ε₁ often grazes zero, so the plasmon can be many eV wide, and another zero could have counted. Its energy hasn't been tested against measurement."], "values": {"unscreened_plasma_energy_of_free_electrons_eV": 2.56, "least_unscreened_plasma_energy_over_polarisations_eV": 2.34, "polarisation_of_plasmon_and_onset": "along c", "lowest_plasmon_eV": 22.76, "interband_onset_eV": null, "reflectance_percent": {"450 nm": 47, "550 nm": 50, "633 nm": 50, "650 nm": 50}, "permittivity_at_633_nm": {"ε1": 13, "ε2": 22}, "interband_ε2": {"0.5 eV": 32, "0.75 eV": 33, "1 eV": 19, "1.25 eV": 15, "1.5 eV": 18, "2 eV": 23, "3 eV": 18, "5 eV": 11}, "colour_CIELAB": {"L*": 76, "a*": 2, "b*": 3, "C*": 3}, "sunlight_absorbed_by_an_opaque_piece_percent": 51, "daylight_through_a_10_nm_film_percent": 22, "width_of_hyperbolic_range_eV": 0.0, "absorption_of_a_small_sphere_in_water_um2_per_um3": {"400 to 700 nm": 10, "700 to 1350 nm": 4.3}, "mean_interband_ε2_from_800_to_2500_nm": 22}, "structure": {"cell": {"a": 6.952, "c": 3.786}, "sites": [["Zr", "1a", 0, 0, 0], ["Ir", "3j", 0.5322, 0.4678, 0], ["Ir", "3k", 0.1941, 0.8059, 0.5], ["Si", "1c", "1/3", "2/3", 0], ["Si", "3k", 0.8032, 0.1968, 0.5]], "relaxed_in": "r²SCAN", "starting_structure": "a guess, made by putting other elements into another crystal's structure, and relaxing or resizing it with learned potentials"}, "ground_state": {"method": "r²SCAN", "program": "dft", "energy_above_hull_meV_per_atom": 17, "magnetic_order": "none"}, "notes_on_the_results": {"notes": ["The DFT code found the electrons' ground state again for the spectrum, with its own PAW datasets, at the structure that an earlier build had relaxed. The spectrum's ε₁ includes, at each photon energy, the part from the empty bands above those that are summed, and from the atoms' cores where their datasets allow that.", "The free electrons' plasma energy is 2.56 eV (2.3 across c and 3.0 along c). The plasmon is given for light polarised along c, where the crystal conducts best. That polarisation's ε₁ first rises through zero at 0.94 eV, but with an ε₂ of 17 that is too damped to count as a plasmon. The lowest zero that is sharp, or has little loss, is the plasmon at 22.76 eV.", "Up to 8 eV, the mean ε₂ of the transitions between bands has a local peak of 23 at 2.0 eV. For light polarised along c, the ε₂ of the transitions between bands is already over 1 at 0.3 eV, the lowest energy that is looked at, so no onset is given. A clear window, in which it stays under 1 just above the plasmon, is looked for only where the plasmon lies under 5 eV.", "At 633 nm, depending on the polarisation, it reflects 53% across c and 46% along c, a contrast of 6 points by the unrounded values.", "The absorption of a small sphere of it in water has no strong, clear peak between 0.5 and 5 eV, but rises to 36 μm² per μm³ by 5 eV. The sphere's plasmon needs ε₁ near −3.5 and a small ε₂.", "From 6.96 eV to 7.96 eV, ε₁ is negative for one polarisation and positive for another, and that is the widest of several such stretches. But to count as hyperbolic it has to be larger in size than ε₂ in both, and no such range is 0.05 eV wide. Within that stretch it comes nearest at 7.44 eV, where ε is 0.56 + 8.3i across c and −0.60 + 8.8i along c.", "ε₁ only grazes zero at the plasmon of 22.76 eV, so a small change in ε₁ would remove that crossing. At energies just above the plasmon it stays under 0.01, and it turns negative again at 22.84 eV. Its widest positive stretch after that is from 23.30 eV to 23.61 eV."]}, "run_times": {"this_property": ["r²SCAN single point with independent-particle optics (11 atoms, 588 k-points, 86 empty bands, k·p interpolation between the k-points): 1.7 min on 16 vCPUs (Intel Xeon)."]}}